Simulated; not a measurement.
{"formula": "Au5InTe", "space_group": "P4/mmm", "property": "optical response and colour of a metal", "method": {"name": "r²SCAN", "program": "dft", "known_error": "In our tests on 21 metals, its reflectance near 633 nm missed the measured one by 4 percentage points in the median, but by 19 to 28 in copper, TiN and AuAl₂, and in an earlier test by 38 in VN."}, "notes": ["The spectrum is that of independent particles, without local fields or spin–orbit coupling. The free electrons' damping isn't calculated, but taken as 0.1 eV. The transitions between bands are smeared by 0.1 eV, and their lifetimes, which would smooth peaks and dips, are left out.", "A reflectance is a flat surface's at normal incidence, and the colour is that of its mirror reflection in daylight. They and ε are means over polarisations. The film is free-standing and has that mean ε, and the sunlight is AM1.5G. The sphere is far smaller than the wavelength, and a value for a range is a mean over photon energy.", "r²SCAN puts the filled d bands of Au too high, so any transitions from them begin too low, in a true metal by some tenths of an eV.", "The lowest plasmon is taken as the first energy at which ε₁ rises through zero with an ε₂ under 2, or under 5 if that zero is sharp."], "values": {"unscreened_plasma_energy_of_free_electrons_eV": 5.76, "least_unscreened_plasma_energy_over_polarisations_eV": 5.69, "polarisation_of_plasmon_and_onset": "none, as they are those of the mean ε", "lowest_plasmon_eV": null, "interband_onset_eV": null, "reflectance_percent": {"450 nm": 60, "550 nm": 66, "633 nm": 72, "650 nm": 72}, "permittivity_at_633_nm": {"ε1": -15, "ε2": 15}, "interband_ε2": {"0.5 eV": 93, "0.75 eV": 63, "1 eV": 37, "1.25 eV": 29, "1.5 eV": 20, "2 eV": 13, "3 eV": 7.8, "5 eV": 5.6}, "plasmonic_quality_−ε1/ε2_at_633_nm": 1.0, "colour_CIELAB": {"L*": 85, "a*": 1, "b*": 6, "C*": 6}, "sunlight_absorbed_by_an_opaque_piece_percent": 28, "daylight_through_a_10_nm_film_percent": 29, "width_of_hyperbolic_range_eV": 0.0, "absorption_of_a_small_sphere_in_water_um2_per_um3": {"400 to 700 nm": 21, "700 to 1350 nm": 3.7}, "mean_interband_ε2_from_800_to_2500_nm": 45}, "structure": {"cell": {"a": 4.155, "c": 8.387}, "sites": [["Au", "1a", 0, 0, 0], ["Au", "4i", 0, 0.5, 0.2492], ["In", "1c", 0.5, 0.5, 0], ["Te", "1b", 0, 0, 0.5]], "relaxed_in": "r²SCAN", "starting_structure": "a calculated one from the Alexandria database"}, "ground_state": {"method": "r²SCAN", "program": "dft", "energy_above_hull_meV_per_atom": 132, "magnetic_order": "none"}, "notes_on_the_results": {"notes": ["The free electrons' plasma energy is 5.76 eV (5.7 across c and 5.9 along c). The mean ε₁ first rises through zero at 9.97 eV, but with an ε₂ of 2.1 that is too damped to count as a plasmon. With such a loss a zero counts only if its width is under a fifth of its energy, and this one's width is 4.37 eV. The mean ε has no plasmon up to 22 eV.", "The mean ε₂ of the transitions between bands is already over 1 at 0.3 eV, the lowest energy that is looked at, so no onset is given.", "At 633 nm, by axis, ε is −11 + 15i across c and −22 + 15i along c. Depending on the polarisation, it reflects 68% across c and 80% along c, a contrast of 13 points by the unrounded values.", "The absorption of a small sphere of it in water has no strong, clear peak between 0.5 and 5 eV, but rises to 86 μm² per μm³ by 5 eV. The sphere's plasmon needs ε₁ near −3.5 and a small ε₂."]}, "run_times": {"this_property": ["r²SCAN single point with independent-particle optics (7 atoms, 432 k-points, 106 bands, k·p interpolation between the k-points): 94 s on 4 vCPUs (Intel Xeon)."]}}